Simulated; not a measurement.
{"formula": "ScZrFe4", "space_group": "F-43m", "property": "relaxed structure and formation energy", "method": {"name": "r²SCAN", "program": "dft", "known_error": "On magnetic metals in our tests, it missed measured formation enthalpies by 0.08 eV per atom and volumes by 2% on average. Its competing phases and elements may have used one too. Put on one zero, their energies agreed within 0.13 meV per atom in nine of ten, but about one magnetic run in fifty ended in another state."}, "notes": ["A learned potential took the relaxation's first steps, and DFT finished it. No distortion of lower symmetry was looked for, except any that an order of spins or orbitals brings, so the crystal may be unstable against one.", "The hull is built from a list of measured and predicted phases of these elements, in the same method. Most of those were relaxed by a learned potential and then loosely by DFT, which in a few left the potential's cell as it was.", "In our tests the cohesive energies of 22 transition metals missed by 0.4 eV per atom on average, and a compound carries its elements' errors in proportion.", "The states at the Fermi level are averaged over about 0.1 eV.", "Our list of phases has no other structure of this formula, so none was compared.", "The relaxed crystal is itself among the listed phases, one from the Materials Project.", "r²SCAN puts the magnetic metals Cr, Fe and Co too low in energy beside many of their compounds, so one that has been made can seem unstable, most of all where that element is among its competing phases. In our tests, the formation energies of CoSb, Co₂P, Zr₂Co, HfCo₂, FeGe, FeSi and Cr₃Si lay about 0.1 to 0.2 eV per atom above measured ones, but those of Pt's alloys with Cr or Fe (CrPt₃, FePt, FePt₃ and Fe₃Pt) lay about as far below.", "r²SCAN can give a metal moments that are too large, or that the real one lacks, and can choose the wrong order."], "structure": {"cell": {"a": 7.07}, "sites": [["Sc", "4a", 0, 0, 0], ["Zr", "4c", 0.25, 0.25, 0.25], ["Fe", "16e", 0.6253, 0.6253, 0.6253]], "relaxed_in": "r²SCAN", "before_relaxation": {"source": "a calculated one from the Materials Project", "space_group": "F-43m", "cell": {"a": 7.065}, "sites": [["Sc", "4a", 0, 0, 0], ["Zr", "4c", 0.25, 0.25, 0.25], ["Fe", "16e", 0.6253, 0.6253, 0.6253]]}}, "values": {"formation_energy_eV_per_atom": -0.211, "energy_above_hull_meV_per_atom": 0, "cohesive_energy_eV_per_atom": 4.94, "band_gap_eV": 0.0, "states_at_fermi_level_per_eV_per_atom": 0.34, "unenhanced_sommerfeld_coefficient_mJ_per_K2_per_mol_of_atoms": 0.81, "density_g_per_cm3": 6.76, "volume_Å3_per_atom": 14.73, "magnetic_order": "ferrimagnetic", "kind_of_order_is_decided_in_this_method": true, "net_moment_μB_per_formula_unit": 6.97, "dimensions_of_bonding": 3, "is_polar": false, "nearest_neighbours_Å": {"Fe–Fe": 2.49, "Sc–Fe": 2.93, "Zr–Fe": 2.93}, "neighbours": {"Sc": "12 Fe at 2.93 Å and 4 Zr at 3.06 Å", "Zr": "12 Fe at 2.93 Å and 4 Sc at 3.06 Å", "Fe": "6 Fe (3 at 2.49 and 3 at 2.51 Å), 3 Sc at 2.93 Å and 3 Zr at 2.93 Å [icosahedron]"}, "lowest_mixture_of_other_formulas": [{"formula": "ScZr3Fe8", "space_group": "R3m", "share_of_atoms": 0.5, "formation_energy_eV_per_atom": -0.206, "structure_is_from": "Alexandria"}, {"formula": "Sc3ZrFe8", "space_group": "R3m", "share_of_atoms": 0.5, "formation_energy_eV_per_atom": -0.193, "structure_is_from": "Alexandria"}], "energy_above_that_mixture_meV_per_atom": -11}, "notes_on_the_results": {"notes": ["The formation energy is relative to hcp Sc (ferromagnetic in r²SCAN, unlike the real metal; the moments lower it by about 40 meV per atom), ω-Zr (lower in r²SCAN than its usual form) and ferromagnetic bcc Fe."]}, "run_times": {"relaxation_and_ground_state": ["r²SCAN single point, 2 runs (6 atoms, spin-polarised): 9 s (5×5×5 k-mesh) and 17 s (8×8×8 k-mesh, light settings) on 4 vCPUs (AMD EPYC).", "r²SCAN relaxation (6 atoms, 432 k-points, spin-polarised, 5 steps): 18 s on 4 vCPUs (AMD EPYC).", "r²SCAN relaxation, 3 runs (12 atoms, spin-polarised): from 18 s (256 k-points, 6 steps) to 54 s (216 k-points, 9 steps) on 16 vCPUs (AMD EPYC), summing to 92 s.", "r²SCAN single point, 8 runs: from 8 s (6 atoms, 8×8×8 k-mesh, light settings) to 35 s (12 atoms, 256 k-points, spin-polarised, light settings) on 4 vCPUs (AMD EPYC), summing to 3.1 min.", "r²SCAN single point, 2 runs (12 atoms, spin-polarised): 11 s (256 k-points, light settings) and 16 s (500 k-points) on 16 vCPUs (AMD EPYC).", "r²SCAN single point with band energies (6 atoms, 1,024 k-points, bands at 96 k-points, spin-polarised): 24 s on 4 vCPUs (AMD EPYC).", "Together these used 49 vCPU-minutes."]}}